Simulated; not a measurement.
{"formula": "MgCdO2", "space_group": "R3m", "property": "point defect", "of": {"defect": "O vacancy", "site": ["O", "3a", 0, 0, 0.8858]}, "method": {"name": "r²SCAN supercell at one k-point, searched from several starting structures in PBEsol, relaxed in VASP, given its energies by single points in our DFT code, corrected for its size, and set against HSE06's band edges", "program": "VASP 6.6.1 for the supercells' structures, with our DFT code for their energies, our DFT code for the band edges and the permittivity, and pydefect 0.10.1 for the correction", "known_error": "Seven anion vacancies' levels were 0.6 eV from measured ones on average; formation energies were 0.5 eV off for Schottky and Frenkel pairs, nearly all in halides, and a like calculation of neutral oxygen vacancies was 0.8 eV off. All those tests but the oxygen vacancies' had VASP's energies for the supercells, and not our DFT code's. The cells weren't relaxed again in our DFT code, which would usually change the energies only slightly. A capture's relaxation and emission peak are more sensitive to that."}, "notes": ["The remaining notes are on the crystal's structure and ground state.", "The gap of an oxide of Zn, Cd, In or tetravalent Sn in r²SCAN is often half the real one."], "caution": "Some of these results are doubtful; see the notes after them.", "values": {"host_band_gap_eV": 2.17, "stable_charges": [2, 1, 0], "further_charges_may_be_stable": true, "transition_levels": [{"charges": "+2/+1", "above_valence_band_eV": 0.85, "below_conduction_band_eV": 1.33}, {"charges": "+1/0", "above_valence_band_eV": 1.1, "below_conduction_band_eV": 1.07}], "formation_energy_with_fermi_level_at_valence_band_top_eV": {"+2": -1.83, "+1": -0.98, "0": 0.12}, "formation_energy_with_fermi_level_in_mid_gap_eV": 0.11, "growth_for_these_energies": {"favours_the_defect": "most", "chemical_potentials_from_elements_at_0_K_eV": {"O": -2.51}, "in_equilibrium_with": ["the phases into which the crystal would decompose, in its place", "elemental Cd", "solid CdO from the Materials Project"]}, "opposite_growth": {"chemical_potentials_from_elements_at_0_K_eV": {"O": -1.1}, "in_equilibrium_with": ["the phases into which the crystal would decompose, in its place", "O₂ gas at 1000 K and 1 bar"], "adds_to_formation_energy_eV": 1.41}, "unpaired_electrons": {"+2": 0, "+1": 1, "0": 0}}, "structure": {"cell": {"a": 3.37, "c": 17.02}, "sites": [["Mg", "3a", 0, 0, 0], ["Cd", "3a", 0, 0, 0.4965], ["O", "3a", 0, 0, 0.3676], ["O", "3a", 0, 0, 0.8858]], "relaxed_in": "r²SCAN", "starting_structure": "a calculated one from the Alexandria database"}, "ground_state": {"method": "r²SCAN", "program": "our DFT code", "energy_above_hull_meV_per_atom": 153, "magnetic_order": "none"}, "notes_on_the_results": {"notes": ["Charges from +2 to 0 were calculated, in a supercell of 64 atoms whose images lie 9.6 Å apart. There, at one mean-value k-point, away from Γ, VASP relaxed eight defect structures with PBEsol, and then, with r²SCAN, the best at each charge that the defect held. A relaxation stops, often at its first step in the second functional, once it is predicted to gain under 4 meV more in the first or 8 meV in the second, and that gain is counted. One that runs out of steps may have up to 50 meV left. The size correction (after Kumagai and Oba) uses a static permittivity of 7.1 to 8.0 by axis. Of two sites it is on the one that is lowest at a charge of +2, by 1.14 eV in PBEsol. Its other charges were started only there, and on another site its levels may differ.", "Aligned by the mean electrostatic potential, HSE06's valence-band top lies 0.71 eV below r²SCAN's, and its conduction-band bottom 0.26 eV above r²SCAN's, whose gap is 1.20 eV with the supercell's settings. Unless it is said below, a deep level stays put while those edges move, so its depth changes by that edge's shift.", "The formation energies and levels are from single points in our DFT code with r²SCAN, at the same k-point, on the structures that VASP relaxed: the perfect cell's and the defect's at charges of +2, +1 and 0. The elements' energies are our DFT code's too, as the chemical potentials are. The structures, the spins, the orbitals that decide which states count and the relaxation that follows a capture are VASP's. So are r²SCAN's own gap and band edges above.", "At a charge of +2, its nearest Mg (at first 1.94 Å away) moves about 0.4 Å outwards, and its 3 nearest Cd (at first 2.17 Å away) move about 0.15 Å outwards. At a charge of +1, with one unpaired electron, its nearest Mg (at first 1.94 Å away) moves about 0.3 Å outwards, and its 3 nearest Cd (at first 2.17 Å away) move about 0.2 Å inwards. At a charge of 0, its nearest Mg (at first 1.94 Å away) moves about 0.15 Å outwards, and its 3 nearest Cd (at first 2.17 Å away) move about 0.3 Å inwards.", "These energies put the crystal 153 meV per atom above its competing phases of other formulas, so it is taken as level with them, which narrows the chemical potentials' range or fixes them.", "No figures are given for its capture of a hole at a charge of 0, since the runs don't settle how much energy the atoms then give to phonons.", "No run was made at a negative charge, since the search stops where PBEsol shows no level of the defect's own for more electrons, so such a state isn't ruled out.", "O₂ is taken as no richer than at 1000 K and 1 bar, and all else is at 0 K. With the Fermi level less than 0.98 eV above the valence-band top its energy is below zero, so it would form until it had pushed the Fermi level back. No growth is in equilibrium with so unstable a crystal. Its own atoms' chemical potentials are on average 0.15 eV higher than those that are used, and one element's may be many times that, which would shift the formation energies, but not the levels.", "The remaining notes are on the crystal's structure and ground state.", "Another structure of this formula, one from OQMD in space group R-3m, lies 95 meV per atom below the crystal."]}, "run_times": {"this_property": ["Our DFT code, r²SCAN single point (4 atoms, 196 k-points): 5 s on 4 vCPUs (Intel Xeon).", "Our DFT code, HSE06 single point (4 atoms, 256 k-points): 11 s on 16 vCPUs (Intel Xeon).", "Our DFT code, r²SCAN single point with band energies (4 atoms, 432 k-points, bands at 4 k-points): 5 s on 4 vCPUs (Intel Xeon).", "Our DFT code, r²SCAN DFPT Γ-point phonons, permittivity and Born charges with their ground state (4 atoms, 500 k-points, further k-points of its own for the field's response): 18 s on 16 vCPUs (Intel Xeon).", "pydefect, finite-size charge corrections, 10 runs: 1 to 4 s each on 4 vCPUs, summing to 20 s.", "Our DFT code, r²SCAN single point, 4 runs (1 k-point): from 18 s (64 atoms) to 42 s (63 atoms, spin-polarised, charged cell) on 4 vCPUs (Intel Xeon), summing to 97 s.", "Its runs, timed or not, include those on the perfect crystal, and any on an element, but not those behind its hull of competing phases."]}}